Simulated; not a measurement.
{"material": "amorphous SiO₂/largely crystalline HfO₂ with an oxide layer of 75% Ti and 25% Yb", "family": "dipole layers between amorphous silica and largely crystalline hafnia", "design": {"dopant": "Ti", "codopant": "Yb", "share": 25}, "added_cations_1e14_per_cm2": {"Ti": 5.44, "Yb": 1.81}, "method": "Learned potentials made this structure. NEP89 quenched the two films, and PET-MAD relaxed them, and then, with every mass set to 25 u, melted the middle of the stack at 5000 K, held it at 3200 K for 4.5 ps, cooled it to 1400 K in 9 ps and then to 100 K, and relaxed it. r²SCAN in VASP at 420 eV (PAW, Γ point, dipole correction) then relaxed it for up to 12 steps, towards 0.12 eV/Å. Atoms tagged 0 stayed where the potentials put them, and those tagged 2 moved as one body. A threshold shift is the vacuum step of a blank, which is the same stack with a layer of HfO₂, less this stack's. The learned potential is poor for open 4f shells, so it melted Lu in place of Yb, and only the DFT relaxation tells the two apart. There Yb is trivalent, with its 4f electrons held in the core, so their levels are left out of the gap. Our DFT code has no PAW file of Eu, Gd or Yb with 4f in the core, so VASP calculated these cells. The undoped ones are our DFT code's.", "check_against_measurements": "This method missed its check: for six elements, differences between mean shifts were 0.32 V off, where 0.25 was allowed and predicting no change gives 0.44. That supports a large change's direction, and not its size. The other quantities are unchecked. Measured with Ti alone, in other stacks: about +0.25 V for 1 nm of its oxide (Maeng et al., Applied Physics Letters 96, 082905, 2010). No measured shift was compared for Yb.", "limits": "There is no silicon channel, gate metal or fixed charge, and the layer was put at the interface by hand. The potentials have no explicit long-range electrostatics. PET-MAD's energies favour large dipoles more than r²SCAN's do, so it probably exaggerates differences between layers. The slab's free faces can set its gap. The melt's height is fixed by an assumed volume for each oxide, which the added thickness mostly repeats.", "note": "This is one small glass. Its step scatters from glass to glass by 0.6 to 1.2 V, depending on the layer, so only the mean of many is a prediction. A state's shares are of its weight inside VASP's PAW spheres, and another division would give other shares.", "zero_of_the_shifts": "The blank only adds HfO₂ to HfO₂, which should shift nothing, yet its vacuum step lies 0.26 ± 0.05 V from that of the stack with no layer, for an unknown cause. So the zero of these shifts is unsure by about that much, and those from the blank were mostly more negative than the measured ones. This layer's mean shift is negative from the blank and positive from the stack with no layer, so the calculation doesn't show which way it moves a threshold.", "threshold_shift_of_all_cells_V": {"mean": -0.087, "standard_error": 0.07, "cells": 126, "mean_from_the_stack_with_no_layer": 0.182}, "r2SCAN": {"vacuum_step_hafnia_less_silica_eV": -2.195, "slab_gap_eV": 2.039, "highest_filled_state_shares": {"Si": 0.01, "O": 0.94, "Hf": 0.0, "Ti": 0.0, "Yb": 0.04}, "lowest_empty_state_shares": {"Si": 0.0, "O": 0.08, "Hf": 0.03, "Ti": 0.88, "Yb": 0.0}, "threshold_shift_V": 0.569, "largest_force_left_eV_per_angstrom": 0.137, "dopants": {"Ti": {"effective_coordination_number": 4.16, "oxygen_bond_angstrom": 1.865, "share_of_its_oxygens_on_Si": 0.29, "share_of_its_oxygens_on_Hf": 0.57}, "Yb": {"effective_coordination_number": 5.41, "oxygen_bond_angstrom": 2.21, "share_of_its_oxygens_on_Si": 0.75, "share_of_its_oxygens_on_Hf": 0.33}}, "Si_O_Si_bridges": 42, "oxygens_on_one_Si": 12, "O_O_bonds": 0}, "structure_from_the_learned_potentials": {"cell_angstrom": [10.5, 10.5, 29.0], "elements": "Si Si O O Si O O Si O Si Si Si O O O O Si Si O O O O Si O O O O O Si O Si O O O O O Si O Si O Si O O O O O O O O O Si O Si Si Si Si O Si O O O O O Si Si O O O O O O Si O O O O O O Hf O O O O O Hf O O Hf O Hf O O Hf O O O Hf Hf O Hf Hf O O Hf O O O O Hf Hf O Hf Hf Hf O O O O Hf O O O O O O O Hf O Hf Hf O O Hf O O O O Hf Hf Hf O Hf O O O Ti O O Ti O O O O Ti O O O O O Ti O O O Ti Ti Yb Yb", "tags": "10011110111001011101001010100101101010011100011111101000111000010011101011221221211222222111112112122221121222212121111222111111212221212121112211111111111111111111111", "positions_angstrom": [[0.342, 2.95, 13.631], [10.06, 7.42, 6.327], [2.42, 7.739, 7.466], [3.522, 8.029, 9.808], [10.231, 0.789, 15.465], [1.357, 3.145, 9.986], [8.349, 5.092, 10.517], [6.4, 3.985, 6.874], [5.358, 1.913, 10.782], [5.375, 0.776, 14.789], [8.086, 9.346, 10.895], [7.18, 6.887, 6.021], [9.618, 8.591, 7.379], [5.511, 1.617, 13.399], [2.889, 2.609, 8.39], [0.649, 9.139, 9.553], [1.884, 2.131, 11.152], [8.334, 3.896, 9.343], [6.654, 5.325, 5.931], [0.674, 2.3, 12.198], [2.307, 5.9, 5.67], [6.117, 7.909, 5.29], [4.841, 5.271, 11.173], [0.992, 3.598, 6.864], [4.234, 4.393, 9.97], [8.722, 7.001, 5.461], [9.888, 7.009, 10.935], [6.251, 1.048, 8.438], [8.091, 9.01, 7.744], [5.388, 4.102, 12.243], [3.432, 8.661, 8.316], [1.954, 0.631, 10.594], [4.089, 1.356, 15.614], [0.709, 1.144, 8.311], [7.801, 2.506, 9.996], [4.889, 4.062, 7.443], [7.582, 6.315, 11.416], [2.571, 5.163, 8.144], [4.986, 8.916, 5.915], [1.766, 5.986, 10.389], [1.466, 10.481, 9.191], [9.585, 9.508, 11.53], [0.806, 8.001, 5.423], [0.138, 6.085, 7.088], [6.625, 2.439, 6.292], [7.475, 7.966, 11.477], [7.156, 0.172, 11.051], [7.657, 5.739, 12.946], [9.866, 1.854, 14.338], [9.885, 3.865, 9.008], [2.677, 7.155, 10.93], [2.778, 10.134, 8.309], [0.196, 8.402, 10.977], [1.266, 2.675, 8.199], [3.678, 4.028, 8.51], [6.469, 0.862, 6.813], [3.816, 6.354, 11.819], [4.827, 2.515, 12.191], [10.026, 4.3, 13.155], [7.447, 4.266, 8.073], [7.717, 10.283, 6.757], [4.834, 8.659, 7.522], [3.55, 8.438, 5.229], [6.66, 1.354, 10.016], [1.484, 5.181, 6.918], [7.299, 7.582, 7.507], [3.227, 2.466, 11.992], [8.104, 9.328, 9.283], [7.466, 8.414, 15.642], [5.354, 0.035, 5.888], [1.66, 8.194, 11.733], [2.321, 7.546, 5.851], [5.116, 2.968, 18.489], [7.477, 7.909, 20.03], [3.448, 4.444, 23.72], [5.894, 7.939, 23.768], [7.487, 0.939, 20.04], [6.214, 6.187, 21.956], [7.33, 0.939, 22.236], [2.256, 7.992, 20.17], [3.493, 6.184, 21.76], [1.885, 9.692, 18.157], [7.642, 6.17, 17.965], [8.747, 9.686, 21.759], [7.331, 4.438, 22.242], [8.701, 7.939, 23.716], [3.447, 0.94, 23.711], [2.082, 7.936, 22.237], [5.889, 0.934, 23.761], [3.113, 3.241, 15.847], [2.168, 1.005, 20.036], [7.181, 9.729, 18.119], [8.803, 9.6, 19.553], [1.612, 3.125, 14.561], [8.695, 0.941, 23.712], [4.856, 9.707, 14.555], [0.915, 7.802, 18.462], [9.995, 6.187, 23.345], [9.708, 4.503, 15.874], [2.082, 4.438, 22.242], [4.747, 9.685, 23.339], [6.212, 2.689, 21.953], [0.967, 9.688, 21.958], [6.444, 4.418, 17.529], [2.722, 4.452, 20.042], [5.893, 4.434, 23.771], [10.428, 3.058, 18.397], [8.741, 2.692, 21.759], [4.744, 6.185, 23.347], [2.079, 0.939, 22.24], [3.492, 2.695, 21.761], [8.811, 6.242, 19.681], [7.334, 7.936, 22.241], [3.48, 2.626, 19.614], [0.963, 6.186, 21.95], [9.975, 0.756, 19.57], [0.066, 5.706, 19.011], [2.577, 6.817, 18.009], [8.805, 2.578, 19.543], [8.699, 4.444, 23.717], [3.495, 9.684, 21.755], [0.962, 2.687, 21.95], [10.01, 8.027, 19.942], [7.944, 4.405, 20.065], [4.1, 3.773, 14.192], [2.595, 2.218, 17.817], [0.891, 1.187, 18.151], [4.852, 4.474, 16.322], [9.994, 9.686, 23.347], [3.538, 6.307, 19.581], [0.644, 7.935, 23.767], [0.638, 0.939, 23.769], [4.744, 2.687, 23.346], [5.316, 5.779, 18.722], [0.642, 4.435, 23.768], [4.75, 8.13, 19.634], [3.451, 7.938, 23.71], [3.484, 9.779, 19.608], [9.993, 2.688, 23.344], [6.178, 7.649, 18.349], [7.484, 2.662, 18.022], [6.011, 1.085, 18.52], [6.218, 9.686, 21.948], [8.741, 6.189, 21.759], [4.761, 0.937, 20.062], [0.293, 4.817, 17.283], [9.614, 9.821, 15.043], [1.927, 4.53, 16.826], [8.894, 5.266, 14.368], [5.016, 7.952, 16.691], [9.376, 1.014, 16.836], [1.25, 0.763, 16.058], [9.586, 9.042, 17.606], [5.523, 4.824, 14.483], [4.496, 10.307, 17.876], [1.63, 8.539, 15.373], [0.162, 6.797, 16.824], [6.129, 6.069, 10.708], [5.242, 6.597, 14.29], [8.145, 9.943, 16.445], [9.731, 6.852, 14.346], [7.162, 4.642, 15.431], [6.702, 0.638, 15.765], [5.735, 8.124, 15.092], [10.466, 8.053, 15.497], [3.074, 9.902, 16.223], [0.102, 4.932, 10.806]]}, "structure_after_r2SCAN": {"cell_angstrom": [10.5, 10.5, 29.0], "elements": "Si Si O O Si O O Si O Si Si Si O O O O Si Si O O O O Si O O O O O Si O Si O O O O O Si O Si O Si O O O O O O O O O Si O Si Si Si Si O Si O O O O O Si Si O O O O O O Si O O O O O O Hf O O O O O Hf O O Hf O Hf O O Hf O O O Hf Hf O Hf Hf O O Hf O O O O Hf Hf O Hf Hf Hf O O O O Hf O O O O O O O Hf O Hf Hf O O Hf O O O O Hf Hf Hf O Hf O O O Ti O O Ti O O O O Ti O O O O O Ti O O O Ti Ti Yb Yb", "tags": "10011110111001011101001010100101101010011100011111101000111000010011101011221221211222222111112112122221121222212121111222111111212221212121112211111111111111111111111", "positions_angstrom": [[0.014, 3.467, 13.54], [10.06, 7.42, 6.327], [2.42, 7.739, 7.466], [3.486, 8.082, 9.83], [9.715, 1.376, 15.351], [1.27, 3.243, 9.854], [8.128, 5.2, 10.618], [6.4, 3.985, 6.874], [5.243, 1.917, 10.8], [4.834, 1.475, 14.948], [8.04, 9.407, 10.873], [7.18, 6.887, 6.021], [9.618, 8.591, 7.379], [5.239, 2.065, 13.504], [2.889, 2.609, 8.39], [0.642, 9.231, 9.556], [1.739, 2.346, 11.123], [8.196, 3.993, 9.442], [6.654, 5.325, 5.931], [0.56, 2.908, 12.118], [2.307, 5.9, 5.67], [6.117, 7.909, 5.29], [4.668, 5.368, 11.125], [0.992, 3.598, 6.864], [4.135, 4.382, 9.988], [8.722, 7.001, 5.461], [9.845, 7.134, 10.775], [6.251, 1.048, 8.438], [8.091, 9.01, 7.744], [5.222, 4.246, 12.192], [3.432, 8.661, 8.316], [1.787, 0.799, 10.655], [3.538, 2.168, 15.656], [0.709, 1.144, 8.311], [7.648, 2.606, 10.083], [4.889, 4.062, 7.443], [7.258, 6.414, 11.366], [2.571, 5.163, 8.144], [4.986, 8.916, 5.915], [1.737, 6.044, 10.373], [1.488, 10.546, 9.218], [9.525, 9.572, 11.55], [0.806, 8.001, 5.423], [0.138, 6.085, 7.088], [6.625, 2.439, 6.292], [7.381, 8.035, 11.417], [7.09, 0.217, 11.044], [7.099, 5.946, 12.945], [9.503, 2.313, 14.081], [9.733, 4.019, 9.12], [2.595, 7.241, 10.933], [2.778, 10.134, 8.309], [0.143, 8.498, 10.938], [1.266, 2.675, 8.199], [3.678, 4.028, 8.51], [6.469, 0.862, 6.813], [3.705, 6.44, 11.854], [4.689, 2.691, 12.1], [9.638, 4.772, 13.11], [7.447, 4.266, 8.073], [7.717, 10.283, 6.757], [4.834, 8.659, 7.522], [3.55, 8.438, 5.229], [6.571, 1.397, 10.025], [1.484, 5.181, 6.918], [7.299, 7.582, 7.507], [3.081, 2.638, 11.976], [8.103, 9.386, 9.271], [6.864, 9.234, 15.609], [5.354, 0.035, 5.888], [1.581, 8.27, 11.743], [2.321, 7.546, 5.851], [4.416, 3.793, 18.374], [6.726, 8.755, 20.018], [2.674, 5.322, 23.632], [5.119, 8.816, 23.68], [6.73, 1.824, 19.97], [5.439, 7.064, 21.868], [6.556, 1.816, 22.148], [1.469, 8.852, 20.102], [2.718, 7.061, 21.672], [1.178, 10.521, 18.1], [6.894, 7.089, 17.932], [7.972, 10.564, 21.671], [6.556, 5.315, 22.154], [7.926, 8.816, 23.629], [2.672, 1.817, 23.623], [1.307, 8.813, 22.15], [5.114, 1.812, 23.673], [2.671, 4.082, 15.81], [1.416, 1.876, 19.956], [6.494, 10.513, 18.144], [8.051, 10.474, 19.573], [1.168, 3.738, 14.586], [7.92, 1.818, 23.624], [4.229, 10.451, 14.688], [0.138, 8.678, 18.41], [9.22, 7.064, 23.257], [9.262, 5.159, 15.857], [1.307, 5.315, 22.154], [3.972, 10.562, 23.252], [5.438, 3.566, 21.866], [0.192, 10.565, 21.87], [5.805, 5.275, 17.558], [1.977, 5.295, 19.954], [5.118, 5.311, 23.684], [9.778, 3.916, 18.355], [7.966, 3.569, 21.672], [3.969, 7.063, 23.26], [1.304, 1.816, 22.152], [2.717, 3.572, 21.673], [8.066, 7.131, 19.611], [6.559, 8.814, 22.153], [2.772, 3.468, 19.513], [0.188, 7.064, 21.863], [9.219, 1.632, 19.442], [-0.685, 6.649, 18.858], [1.819, 7.708, 17.945], [8.095, 3.428, 19.461], [7.924, 5.322, 23.63], [2.72, 10.562, 21.667], [0.187, 3.565, 21.862], [9.254, 8.872, 19.933], [7.205, 5.273, 19.939], [3.664, 4.561, 14.143], [1.911, 3.028, 17.738], [0.202, 2.017, 18.062], [4.335, 5.363, 16.262], [9.219, 10.563, 23.259], [2.771, 7.155, 19.508], [-0.131, 8.812, 23.68], [-0.137, 1.816, 23.681], [3.969, 3.564, 23.258], [4.569, 6.618, 18.736], [-0.133, 5.312, 23.68], [3.964, 8.949, 19.648], [2.676, 8.815, 23.622], [2.744, 10.614, 19.529], [9.218, 3.565, 23.256], [5.397, 8.502, 18.373], [6.822, 3.48, 17.949], [5.316, 1.891, 18.367], [5.443, 10.563, 21.86], [7.966, 7.066, 21.671], [4.004, 1.784, 19.897], [-0.229, 5.623, 17.259], [9.13, 10.369, 15.066], [1.419, 5.359, 16.763], [8.454, 5.759, 14.295], [4.38, 8.585, 16.651], [8.797, 1.778, 16.641], [0.685, 1.429, 16.017], [8.881, 9.941, 17.743], [5.142, 5.546, 14.42], [3.84, 10.974, 17.829], [1.234, 9.248, 15.038], [-0.48, 7.745, 16.633], [5.886, 6.211, 10.538], [4.892, 7.34, 14.17], [7.596, 10.65, 16.521], [9.227, 7.359, 14.063], [6.693, 5.36, 15.509], [6.035, 1.434, 16.058], [5.156, 8.846, 15.084], [10.083, 8.657, 15.076], [2.444, 10.63, 16.161], [-0.016, 5.108, 10.772]]}, "run_times": ["melt and quench of 2 cells with the learned potential PET-MAD, 64 runs (167 atoms): 2,597 to 5,814 s each on 4 vCPUs (AMD EPYC, Intel Xeon).", "r²SCAN relaxation in VASP, 128 runs (167 atoms): 1,083 to 16,173 s each on 16 vCPUs (AMD EPYC, Intel Xeon).", "HSE06 single point in VASP, 4 runs (167 atoms): 1,856 to 2,210 s each on 16 vCPUs (AMD EPYC, Intel Xeon)."]}